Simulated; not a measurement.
{"fragment": "CH3N(CH2)CHC(CH2)O", "formula": "C5H8NO", "face": "δ-Ni₂Si(100)", "about": "Part of a network of reactions for the thermal atomic layer deposition of Ni2Si on itself. The slab was cut from the crystal at rev-vdW-DF2's lattice (a = 5.016, b = 3.715, c = 7.040 Å), and is 6.9 Å thick, with its lowest 44% of atoms held and Ni outermost. In rev-vdW-DF2 it had the lowest surface energy, by only 1 to 3%, of 57 endings of 9 low-index faces that aren't polar, each in its smallest cell, at chemical potentials midway between those of the film's equilibria with its two neighbouring solids. In rev-vdW-DF2's tests of this slab with Cl, CO and an adatom, a finer k-mesh than the energies' moved an energy of adsorption by up to 0.007 eV (0.5%), a wider cell (where the site was the same) by 0.009 eV (0.7%), and more held layers by 0.07 eV (5.0%), where the percentages are of those energies' mean size. The film is taken to be this form of the crystal, though it may grow in another, or be amorphous.", "method": "Plane-wave PAW DFT. rev-vdW-DF2 made the structures and vibrations, from starts that learned potentials proposed, and r²SCAN+rVV10, optB88-vdW and RPBE are single points on those structures. optB88-vdW is close kin to rev-vdW-DF2, so their agreement shows little, and RPBE has no dispersion, so it binds large fragments too weakly. A star marks what is adsorbed. Each fragment is alone in its cell on a clean face, where a film that grows is crowded and rough. Energies are electronic, with no zero-point energy unless they say so. The slab is Ni48Si24, with its lowest 32 atoms held, in a cell of 1.05 nm² by 25 Å, with a dipole correction. Its k-mesh is 2×2 shifted for structures and 3×3 for energies, which are extrapolated from a Gaussian smearing of 0.2 eV. Each energy had a search for lower electronic states. rev-vdW-DF2's also tested for a magnet, and the other methods have spin only where it found one. Free molecules and solids were relaxed in rev-vdW-DF2 too, in cells and meshes of their own, and each method has one cutoff for them and the slab. Atoms count as bonded within 1.22 times the sum of their covalent radii plus 0.1 Å, and hollows of different stacking aren't told apart. Wavenumbers are with the slab held still, so by the reduced mass the stretch of a bond to one of its atoms is too low, by up to about half where that atom is much the lighter.", "search": "The learned potential PET-MAD relaxed 112 starts, which were made by docking it at random sites. It then tried 96 changes to the lowest. Another learned potential relaxed 144 more starts. DFT relaxed 5 of the proposed structures.", "known_errors": ["Against 9 binding energies of H, O and small molecules on Ru, Rh and Ir, derived from measurements, the mean absolute error was 0.33 eV (29% of the mean size) in rev-vdW-DF2, 0.49 (43%) in r²SCAN+rVV10, 0.33 (29%) in optB88-vdW and 0.29 (25%) in RPBE. In rev-vdW-DF2, all of them were too strong. RPBE's error is mostly that of NH₃ and two alkanes, which it binds too weakly or not at all. In rev-vdW-DF2, 7 differences between them of over 0.2 eV (0.61 on average) were 25% off, and 100% had the right sign. So rev-vdW-DF2 missed our pass mark (0.2 eV and 25%, with differences under 50% off and 85% right in sign). Trends between faces are barely tested. No measured case had a halogen, a precursor or a large ligand, or was on Mo or a compound.", "A random 75 early fragments were searched again, about three times as hard and from another seed. In rev-vdW-DF2 that found a state over 0.1 eV lower (3% of a mean formation energy) in 6 of them, by at most 0.8 eV. The larger ones among them had had about 50 to 65 starts on PET-MAD, where later ones have 112."], "first_starts_that_became_something_else_on_PET-MAD": {"cyclo[CH(C(CH2)(O))CH2N(CH3)]*": 1}, "formation_energy_eV": {"reaction": "5 CH4(g) + H2O(g) + NH3(g) → CH3N(CH2)CHC(CH2)O* + 8.5 H2(g)", "rev-vdW-DF2": 4.86, "r²SCAN+rVV10": 5.41, "optB88-vdW": 4.77, "RPBE": 7.37, "range": "2.60 eV, 46% of their mean size (0.64 eV without RPBE)", "signs": "agree"}, "in_rev-vdW-DF2": {"bonded": "C to 1 Ni (×3); O to 1 Si", "bonds_to_the_slab_Å": {"C1–Ni(s)": [2.08], "C4–Ni(s)": [2.03], "O5–Si(s)": [1.76], "C9–Ni(s)": [2.0]}, "own_bonds_Å": {"C1–C4": 1.42, "C4–O5": 1.39, "C4–C6": 1.42, "C6–N8": 1.35, "N8–C9": 1.42, "N8–C12": 1.46}, "bader_charge_e": -0.8, "bader_charges_e": {"C1": -0.14, "C4": 0.45, "O5": -1.28, "C6": 0.45, "N8": -1.12, "C9": 0.21, "C12": 0.33}, "work_function_eV": {"clean": 4.95, "with_it": 4.08}, "d_band_centre_of_the_bonded_atoms_when_clean_eV": -1.34, "largest_move_of_a_slab_atom_Å": 0.27, "poses_and_their_eV_above_it_on_the_structures_mesh": [["C to 1 Ni (×3); O to 1 Ni", 0.0], ["C to 1 Ni (×3); O to 1 Si", 0.0], ["C to 1 Ni (×4); O to 1 Si", 0.02], ["C to 1 Ni (×3); O to 1 Si; N to 1 Ni; C to 1 Si", 0.02], ["C to 1 Ni (×4); O to 1 Ni; N to 1 Ni", 0.11]], "structure_Å": "C1 0.00 0.00 1.77; H2 0.28 -1.06 1.68; H3 0.68 0.62 2.36; C4 -1.39 0.30 1.76; O5 -2.29 -0.64 1.29; C6 -1.81 1.58 2.21; H7 -1.03 2.30 2.46; N8 -3.08 2.03 2.34; C9 -3.35 3.40 2.07; H10 -4.29 3.72 2.53; H11 -2.50 4.03 2.37; C12 -4.20 1.11 2.46; H13 -5.00 1.63 3.01; H14 -3.90 0.21 2.99; H15 -4.60 0.81 1.47; Ni(s) -0.57 1.10 0.10; Si(s) -2.32 -0.58 -0.47; Ni(s) -3.49 3.69 0.09"}, "run_times": ["a search for a fragment's poses with the learned potential PET-MAD (87 atoms): 691 s on 16 vCPUs (AMD EPYC).", "relaxations with a learned potential, and not DFT (87 atoms): 15 s on one shared H100.", "rev-vdW-DF2 relaxation of a slab, 6 runs (72 to 87 atoms): 23 to 227 s each on 16 vCPUs (AMD EPYC, Intel Xeon).", "rev-vdW-DF2 single point on a slab, with a search for lower electronic states, 4 runs (72 to 87 atoms): 17 to 259 s each on 16 vCPUs (AMD EPYC).", "r²SCAN+rVV10 single point on a slab, with a search for lower electronic states, 2 runs (72 to 87 atoms): 100 to 272 s each on 16 vCPUs (AMD EPYC, Intel Xeon).", "optB88-vdW single point on a slab, with a search for lower electronic states, 2 runs (72 to 87 atoms): 37 to 55 s each on 16 vCPUs (AMD EPYC).", "RPBE single point on a slab, with a search for lower electronic states, 2 runs (72 to 87 atoms): 30 to 91 s each on 16 vCPUs (AMD EPYC).", "rev-vdW-DF2 force constants of an adsorbate by finite differences in the DFT code, 3 runs (87 atoms): 394 to 995 s each on 16 vCPUs (AMD EPYC, Intel Xeon)."]}